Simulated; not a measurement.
{"formula": "Sn3Sb2Se6", "space_group": "P-3", "property": "electric field gradients and quadrupole couplings", "method": {"name": "r²SCAN+rVV10", "program": "dft", "known_error": "In our tests on 74 crystals, 83 quadrupole couplings of various elements lay typically 10% from the measured ones, and within 25% four times in five, though small ones can be far off."}, "notes": ["The gradients are for atoms at rest. Vzz is the tensor's principal value of largest size. A coupling is the size of eQVzz/h, for the isotope's tabulated quadrupole moment Q (Stone, IAEA, INDC(NDS)-0833, 2021). A site's number counts its element's sites in the structure's order.", "Spin–orbit coupling is left out, which can move the gradients at and beside Sn and Sb. In our tests it moved some heavy elements' by next to nothing, and Bi's in Bi₂Se₃ by over half."], "caution": "Some of these results are doubtful; see the notes after them.", "structure": {"cell": {"a": 7.335, "c": 6.886}, "sites": [["Sn", "1a", 0, 0, 0], ["Sn", "2d", "1/3", "2/3", 0.4506], ["Sb", "2d", "1/3", "2/3", 0.952], ["Se", "6g", 0.0634, 0.3492, 0.7382]], "relaxed_in": "r²SCAN+rVV10", "starting_structure": "a calculated one from the Alexandria database"}, "values": {"sites": {"Sn1": {"Vzz_1e21_V_per_m2": -0.27, "asymmetry": 0.0}, "Sn2": {"Vzz_1e21_V_per_m2": -2.22, "asymmetry": 0.0}, "Sb": {"Vzz_1e21_V_per_m2": -18.2, "asymmetry": 0.0, "Vzz_axis": "along c", "isotope": "121Sb", "quadrupole_coupling_size_MHz": 238, "highest_NQR_line_MHz": 71.5}, "Se": {"Vzz_1e21_V_per_m2": -20.3, "asymmetry": 1.0}}}, "ground_state": {"method": "r²SCAN+rVV10", "program": "dft", "energy_above_hull_meV_per_atom": 96, "magnetic_order": "none"}, "notes_on_the_results": {"notes": ["By Löwdin's projections, Sb's p orbital along the axis of Vzz holds 0.97 electrons, and the two across it 0.80 each on average. These counts move charge from anions to cations, so they compare only between sites with like neighbours, and to about 0.03 electron. In our tests an imbalance of under 0.2 electron followed the gradient poorly.", "At Sn1, Sn2 and Se, a coarser mesh of k-points may change the gradient by up to a quarter, or by 0.04 × 10²¹ V/m² where it is small.", "Where the asymmetry is near 1, Vzz's sign and axis say little.", "The remaining notes are on the crystal's structure and ground state.", "The ground state's bands, in r²SCAN+rVV10, touch or overlap only slightly, and that functional can close a real gap."]}, "run_times": {"this_property": ["r²SCAN+rVV10 single point with electric field gradients, 2 runs (11 atoms): 12 s (324 k-points) and 25 s (768 k-points) on 16 vCPUs (AMD EPYC).", "r²SCAN+rVV10 single point (11 atoms, 324 k-points): 19 s on 16 vCPUs (AMD EPYC).", "Together these used 15 vCPU-minutes."]}}